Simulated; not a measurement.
{"fragment": "CH2CHCH2O", "formula": "C3H5O", "face": "Rh(111)", "about": "Part of a network of reactions for the thermal atomic layer deposition of Rh on itself. The slab was cut from the crystal at rev-vdW-DF2's lattice (a = 3.811 Å), and is 6.6 Å thick, with its lowest 50% of atoms held. In rev-vdW-DF2's tests of this slab with Cl, CO and an adatom, a finer k-mesh than the energies' moved an energy of adsorption by up to 0.01 eV (0.6%), a wider cell (where the site was the same) by 0.04 eV (2.1%), and more held layers by 0.06 eV (3.0%), where the percentages are of those energies' mean size. The clean slab has no moment in rev-vdW-DF2, but r²SCAN+rVV10 has a magnetic state that is 3 meV an atom lower, which isn't used.", "method": "Plane-wave PAW DFT. rev-vdW-DF2 made the structures and vibrations, from starts that learned potentials proposed, and r²SCAN+rVV10, optB88-vdW and RPBE are single points on those structures. optB88-vdW is close kin to rev-vdW-DF2, so their agreement shows little, and RPBE has no dispersion, so it binds large fragments too weakly. A star marks what is adsorbed. Each fragment is alone in its cell on a clean face, where a film that grows is crowded and rough. Energies are electronic, with no zero-point energy unless they say so. The slab is Rh64, with its lowest 32 atoms held, in a cell of 1.01 nm² by 22.5 Å, with a dipole correction. Its k-mesh is 2×2 shifted for structures and 3×3 shifted for energies, which are extrapolated from a Gaussian smearing of 0.2 eV. Each energy had a search for lower electronic states. rev-vdW-DF2's also tested for a magnet, and the other methods have spin only where it found one. Free molecules and solids were relaxed in rev-vdW-DF2 too, in cells and meshes of their own, and each method has one cutoff for them and the slab. Atoms count as bonded within 1.22 times the sum of their covalent radii plus 0.1 Å, and hollows of different stacking aren't told apart. Wavenumbers are with the slab held still, so by the reduced mass the stretch of a bond to one of its atoms is too low, by up to about half where that atom is much the lighter.", "search": "The learned potential PET-MAD relaxed 56 starts, which were made by docking it at random sites. It then tried 32 changes to the lowest. Another learned potential relaxed 96 more starts. DFT relaxed 5 of the proposed structures.", "known_errors": ["Against 9 binding energies of H, O and small molecules on Ru, Rh and Ir, derived from measurements, the mean absolute error was 0.33 eV (29% of the mean size) in rev-vdW-DF2, 0.49 (43%) in r²SCAN+rVV10, 0.33 (29%) in optB88-vdW and 0.29 (25%) in RPBE. In rev-vdW-DF2, all of them were too strong. RPBE's error is mostly that of NH₃ and two alkanes, which it binds too weakly or not at all. In rev-vdW-DF2, 7 differences between them of over 0.2 eV (0.61 on average) were 25% off, and 100% had the right sign. So rev-vdW-DF2 missed our pass mark (0.2 eV and 25%, with differences under 50% off and 85% right in sign). Trends between faces are barely tested. No measured case had a halogen, a precursor or a large ligand, or was on Mo or a compound.", "A random 75 early fragments were searched again, about three times as hard and from another seed. In rev-vdW-DF2 that found a state over 0.1 eV lower (3% of a mean formation energy) in 6 of them, by at most 0.8 eV. The larger ones among them had had about 50 to 65 starts on PET-MAD, where later ones have 112."], "first_starts_that_became_something_else_on_PET-MAD": {"CH2CHCHO* + H*": 11, "cyclo[CH(CH2)CH2O]*": 1, "CH2CHCO* + 2 H*": 1}, "formation_energy_eV": {"reaction": "3 CH4(g) + H2O(g) → CH2CHCH2O* + 4.5 H2(g)", "rev-vdW-DF2": 2.63, "r²SCAN+rVV10": 2.73, "optB88-vdW": 2.57, "RPBE": 4.25, "range": "1.68 eV, 55% of their mean size (0.16 eV without RPBE)", "signs": "agree"}, "in_rev-vdW-DF2": {"bonded": "C to 1 Rh (×2); O to 2 Rh", "bonds_to_the_slab_Å": {"C1–Rh(s)": [2.19], "C4–Rh(s)": [2.16], "O9–Rh(s)": [2.1, 2.1]}, "own_bonds_Å": {"C1–H2": 1.09, "C1–H3": 1.1, "C1–C4": 1.42, "C4–H5": 1.1, "C4–C6": 1.51, "C6–H7": 1.1, "C6–H8": 1.1, "C6–O9": 1.44}, "bader_charge_e": -0.47, "bader_charges_e": {"C1": -0.11, "H2": 0.05, "H3": 0.04, "C4": -0.08, "H5": 0.04, "C6": 0.48, "H7": 0.03, "H8": 0.03, "O9": -0.93}, "work_function_eV": {"clean": 5.43, "with_it": 4.67}, "d_band_centre_of_the_bonded_atoms_when_clean_eV": -1.77, "largest_move_of_a_slab_atom_Å": 0.22, "wavenumbers_cm-1": "61 107 116 278 298 355 385 412 540 731 844 879 917 924 936 1111 1180 1214 1300 1348 1423 1444 2913 2957 2987 3009 3066", "poses_and_their_eV_above_it_on_the_structures_mesh": [["C to 1 Rh (×2); O to 2 Rh", 0.0], ["C to 1 Rh (×2); O to 2 Rh", 0.02], ["C to 3 Rh; C to 1 Rh; O to 2 Rh", 0.02], ["C to 1 Rh (×2); H to 1 Rh; O to 1 Rh", 0.12]], "structure_Å": "C1 0.00 0.00 2.24; H2 -1.05 -0.25 2.44; H3 0.71 -0.80 2.49; C4 0.43 1.35 2.30; H5 -0.32 2.12 2.50; C6 1.84 1.70 2.70; H7 1.83 2.51 3.45; H8 2.36 0.83 3.12; O9 2.65 2.18 1.60; Rh(s) 0.24 0.79 0.22; Rh(s) 1.63 3.15 0.03; Rh(s) 2.99 0.81 0.04"}, "run_times": ["a search for a fragment's poses with the learned potential PET-MAD (73 atoms): 207 s on 16 vCPUs (AMD EPYC).", "relaxations with a learned potential, and not DFT (73 atoms): 17 s on one shared H100.", "rev-vdW-DF2 relaxation of a slab, 6 runs (64 to 73 atoms): 27 to 93 s each on 16 vCPUs (AMD EPYC).", "rev-vdW-DF2 single point on a slab, with a search for lower electronic states, 4 runs (64 to 73 atoms): 21 to 299 s each on 16 vCPUs (AMD EPYC).", "r²SCAN+rVV10 single point on a slab, with a search for lower electronic states, 2 runs (64 to 73 atoms): 103 to 137 s each on 16 vCPUs (AMD EPYC).", "optB88-vdW single point on a slab, with a search for lower electronic states, 2 runs (64 to 73 atoms): 43 to 59 s each on 16 vCPUs (AMD EPYC).", "RPBE single point on a slab, with a search for lower electronic states, 2 runs (64 to 73 atoms): 26 to 31 s each on 16 vCPUs (AMD EPYC).", "rev-vdW-DF2 force constants of an adsorbate by finite differences in the DFT code, 2 runs (73 atoms): 341 to 362 s each on 16 vCPUs (AMD EPYC)."]}